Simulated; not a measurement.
{"formula": "Ba3MnNpS6", "space_group": "R-3c", "property": "band gap", "method": {"name": "HSE06, without phonons or spin–orbit coupling", "program": "dft", "known_error": "We have no test on such magnets, and in our tests on four magnetic dioxides of actinides HSE06 missed the measured gap by 0.3 eV on average."}, "notes": ["Whether the gap is direct is judged in the zone of the magnetic cell, which is twice as large as the crystal's primitive cell and folds its bands.", "HSE06 can hold up moments and open a false gap in a compound that is really a metal, as many with one d electron or a mixed valence are.", "Spin–orbit coupling, which is left out, splits a partly filled f shell, and may change this gap markedly.", "The remaining notes are on the crystal's structure and ground state.", "A partly filled 5f shell has several states in r²SCAN, and a calculation can end in one that is up to 0.1 eV per atom above the lowest, with another gap and another ranking of the magnetic orders.", "The ground state's moments on neptunium are the spins alone, without the orbital moments that spin–orbit coupling brings. The real moments on neptunium, and their order, may be quite different, or they may vanish.", "r²SCAN puts the filled 5f levels of neptunium too high and the empty ones too low, so the real gap may be much wider than r²SCAN's.", "r²SCAN+rVV10 can choose the wrong magnetic order, or give one to a crystal that really has none."], "caution": "The crystal's structure or ground state is in some doubt; see the notes after the results.", "values": {"band_gap_eV": 1.67, "gap_type": "direct", "least_direct_gap_eV": 1.67, "band_gap_with_spin_orbit_eV": null}, "structure": {"cell": {"a": 12.047, "c": 13.569}, "sites": [["Ba", "18e", 0.3811, 0, 0.25], ["Mn", "6b", 0, 0, 0], ["Np", "6a", 0, 0, 0.25], ["S", "36f", 0.0283, 0.1816, 0.3823]], "relaxed_in": "r²SCAN+rVV10", "starting_structure": "a guess, made by putting other elements into another crystal's structure, and relaxing or resizing it with learned potentials"}, "ground_state": {"method": "r²SCAN+rVV10", "program": "dft", "energy_above_hull_meV_per_atom": 0, "band_gap_eV": 0.5, "band_gap_with_spin_orbit_eV": 0.59, "magnetic_order": "antiferromagnetic"}, "notes_on_the_results": {"notes": ["HSE06 with spin–orbit coupling isn't set up here for magnets. The change that the coupling makes in r²SCAN+rVV10 would leave a gap of 1.76 eV, but what it does to this partly filled shell there needn't hold in HSE06.", "The remaining notes are on the crystal's structure and ground state.", "The ground state's band edges weren't searched for again with spin–orbit coupling, so its gap with that may be too wide."]}, "run_times": {"this_property": ["HSE06 single point with band energies, with its SCF unconverged, 2 runs (44 atoms, 4 k-points, bands at 6 k-points, spin-polarised): 6.0 to 8.8 min each on 32 vCPUs (Intel Xeon).", "PBEsol+U single point, 2 runs (44 atoms, 4 k-points, spin-polarised): 1.8 to 8.6 min each on 4 vCPUs (Intel Xeon).", "PBEsol+U search for the lowest filling of the orbitals (44 atoms, 4 k-points, spin-polarised, light settings): 4.0 min on 16 vCPUs (Intel Xeon).", "HSE06 single point with band energies (44 atoms, 4 k-points, bands at 6 k-points, spin-polarised): 65 min on 32 vCPUs (Intel Xeon).", "Together these used 44 vCPU-hours."]}}